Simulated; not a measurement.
{"formula": "Y2Ir2Ga", "space_group": "Immm", "property": "optical response and colour of a metal", "method": {"name": "r²SCAN", "program": "dft", "known_error": "In our tests on 21 metals, its reflectance near 633 nm missed the measured one by 4 percentage points in the median, but by 19 to 28 in copper, TiN and AuAl₂, and in an earlier test by 38 in VN."}, "notes": ["The spectrum is that of independent particles, without local fields or spin–orbit coupling. The free electrons' damping isn't calculated, but taken as 0.1 eV. The transitions between bands are smeared by 0.1 eV, and their lifetimes, which would smooth peaks and dips, are left out.", "A reflectance is a flat surface's at normal incidence, and the colour is that of its mirror reflection in daylight. They and ε are means over polarisations. The film is free-standing and has that mean ε, and the sunlight is AM1.5G. The sphere is far smaller than the wavelength, and a value for a range is a mean over photon energy. The dip is the lowest clear local minimum from 390 to 750 nm, and its place is only rough.", "The lowest plasmon is taken as the first energy at which ε₁ rises through zero with an ε₂ under 2, or under 5 if that zero is sharp. The strongest peak of energy loss can lie far higher. Over 8 eV ε₁ often grazes zero, so the plasmon can be many eV wide, and another zero could have counted. Its energy hasn't been tested against measurement."], "structure": {"cell": {"a": 4.119, "b": 5.8, "c": 8.415}, "sites": [["Y", "4i", 0, 0, 0.3009], ["Ir", "4g", 0, 0.2619, 0], ["Ga", "2b", 0, 0.5, 0.5]], "relaxed_in": "r²SCAN", "starting_structure": "a calculated one, made by putting other elements into a structure from the Materials Project or the Crystallography Open Database and relaxing it with the learned potential PET-OMat"}, "values": {"unscreened_plasma_energy_of_free_electrons_eV": 3.61, "least_unscreened_plasma_energy_over_polarisations_eV": 2.54, "polarisation_of_plasmon_and_onset": "along a", "lowest_plasmon_eV": 12.86, "interband_onset_eV": null, "reflectance_percent": {"450 nm": 42, "550 nm": 42, "633 nm": 48, "650 nm": 51}, "permittivity_at_633_nm": {"ε1": -0.38, "ε2": 11}, "dip_in_reflectance": {"wavelength_nm": 500, "reflectance_percent": 39}, "interband_ε2": {"0.5 eV": 64, "0.75 eV": 41, "1 eV": 25, "1.25 eV": 22, "1.5 eV": 19, "2 eV": 10, "3 eV": 16, "5 eV": 6.8}, "plasmonic_quality_−ε1/ε2_at_633_nm": 0.03, "colour_CIELAB": {"L*": 71, "a*": 6, "b*": 0, "C*": 6}, "sunlight_absorbed_by_an_opaque_piece_percent": 46, "daylight_through_a_10_nm_film_percent": 39, "width_of_hyperbolic_range_eV": 0.0, "absorption_of_a_small_sphere_in_water_um2_per_um3": {"400 to 700 nm": 15, "700 to 1350 nm": 5.9}, "mean_interband_ε2_from_800_to_2500_nm": 32}, "ground_state": {"method": "r²SCAN", "program": "dft", "energy_above_hull_meV_per_atom": 0, "magnetic_order": "none"}, "notes_on_the_results": {"notes": ["The free electrons' plasma energy is 3.61 eV (5.0 along a, 2.5 along b and 2.8 along c). The plasmon is given for light polarised along a, where the crystal conducts best. That polarisation's ε₁ first rises through zero at 2.40 eV, but with an ε₂ of 7.6 that is too damped to count as a plasmon. The lowest zero that is sharp, or has little loss, is the plasmon at 12.86 eV.", "Up to 8 eV, the mean ε₂ of the transitions between bands has a local peak of 16 at 3.1 eV. For light polarised along a, the ε₂ of the transitions between bands is already over 1 at 0.3 eV, the lowest energy that is looked at, so no onset is given. A clear window, in which it stays under 1 just above the plasmon, is looked for only where the plasmon lies under 5 eV.", "At 633 nm, by axis, ε is −9.4 + 10i along a, 6.7 + 13i along b and 1.5 + 9.4i along c. Depending on the polarisation, it reflects 66% along a, 41% along b and 38% along c, a contrast of 28 points.", "Between 0.5 and 5 eV, a small sphere of it in water absorbs with its most prominent peak at 2.28 eV, where its cross-section for each volume is 17 μm² per μm³ and ε is −2.6 + 7.5i for the polarisation that absorbs most. By 5 eV that cross-section has risen further, to 60. The sphere's plasmon needs ε₁ near −3.5 and a small ε₂.", "From 0.44 eV to 2.40 eV, ε₁ is negative for one polarisation and positive for another, and that is the widest of several such stretches. But to count as hyperbolic it has to be larger in size than ε₂ in both, and no such range is 0.05 eV wide. Within that stretch it comes nearest at 2.08 eV, where ε is −6.7 + 9.0i along a, 9.3 + 12i along b and 3.8 + 8.1i along c."]}, "run_times": {"this_property": ["r²SCAN single point with independent-particle optics (5 atoms, 576 k-points, 50 empty bands, k·p interpolation between the k-points): 9.8 min on 4 vCPUs (AMD EPYC)."]}}